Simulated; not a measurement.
{"formula": "MnAs2O6", "space_group": "P-31m", "property": "magnetocrystalline anisotropy and orbital moments", "method": {"name": "r²SCAN with spin–orbit coupling, in the projected form, by second variation", "program": "dft", "known_error": "On insulators with first-row d³ or high-spin d⁵ ions in our tests, it missed the measured anisotropy by up to 0.35 meV per magnetic atom. On eight of those in the DFT code, second variation missed by up to 0.13 meV, which was half of that crystal's measured value, and gave the wrong sign for one with a tiny anisotropy. r²SCAN has no unique form for spins that can tilt. On 60 random magnets with small cells, in the DFT code but with older PAW data and coarser k-meshes, the spin–orbit part in its multicollinear form, which we trust less, differed from the projected form's by a median of 21%, and had the other sign for 6. In the projected form, second variation came within 10% of self-consistent runs for 56 of the 58 of those that had both."}, "notes": ["These values belong to the calculated collinear order, which may well not be the real one, and another order would have others.", "In the calculated order, spins are opposed in half of the Mn–Mn pairs at 4.71 Å and in 2/3 at 4.81 Å. The real crystal's pattern can be another.", "Spin–orbit coupling is added to the collinear state by second variation. In r²SCAN the spin moments within atomic spheres are Mn ±4.32 μB. This calculation leaves out the U, so its moments and gap differ from the ground state's. Without spin–orbit coupling, and on a rough k-mesh, the gap is about 2.1 eV.", "The anisotropy is for 0 K, and includes the dipolar energy.", "The remaining notes are on the crystal's structure and ground state.", "In our tests on oxides of divalent Mn or Ni, the gap in r²SCAN with a U was mostly too narrow, by up to 1.8 eV.", "r²SCAN+U can choose the wrong magnetic order, or give one to a crystal that really has none."], "structure": {"cell": {"a": 4.811, "c": 4.711}, "sites": [["Mn", "1a", 0, 0, 0], ["As", "2d", "1/3", "2/3", 0.5], ["O", "6k", 0.369, 0, 0.284]], "relaxed_in": "r²SCAN+U (U = 1.7 eV on Mn)", "starting_structure": "a calculated one from the Materials Project"}, "values": {"anisotropy_constant_MJ_per_m3": 0.0076, "anisotropy_energy_meV_per_magnetic_atom": 0.0045, "easy_axis": "[120]", "hard_axis": "[1 0 −0.32]", "direction_is_clear_of_the_known_error": false}, "ground_state": {"method": "r²SCAN+U", "program": "dft", "energy_above_hull_meV_per_atom": 0, "magnetic_order": "antiferromagnetic"}, "notes_on_the_results": {"notes": ["The easiest direction comes out as [120]. Spins along [0.30 0 1] cost 0.0045 meV per magnetic atom more, and along [1 0 −0.32], the hardest, 0.0350. The barrier between the first two is K = 0.0076 MJ/m³. K is less than semilocal functionals usually miss by in an insulator, so which direction is easier isn't settled. The order has less symmetry than the crystal, and this is for the domain whose spins are reversed by the shortest step along [211] and kept by that along [2 1 −1].", "In meV per magnetic atom, the energy along [0.30 0 1] less that along [120] is made of +0.0049 from spin–orbit coupling in second variation and −0.0004 from the dipolar fields between the atoms (without a sample's shape). Half the change in each element's spin–orbit energy is Mn −0.0026, As +0.0015, O +0.0056. That splits what two elements cause together equally between them, and would add up to the first part if second order were exact.", "Orbital moments projected on orthogonalised (Löwdin) atomic orbitals are all under 0.002 μB.", "The dipolar part is summed over the spin density of the run without spin–orbit coupling. It leaves out each atom's field on itself, taking an atom to be all the points that lie nearest to it. With touching spheres as the atoms, it would be +0.0024 meV per magnetic atom, in place of −0.0004.", "In its projected form, r²SCAN sees the spin density only along the direction that is being tested, so a tilt of the spins away from that direction has no exchange field.", "The finest k-mesh has 360 points, with a smearing of 0.05 eV. The directions are compared by their free energies at that smearing. The PAW data and the cutoff, of 594 eV, are the defaults of the DFT code."]}, "run_times": {"this_property": ["r²SCAN single point (36 atoms, 45 k-points, spin-polarised): 85 s on 8 vCPUs (Intel Xeon).", "NumPy and SciPy, dipolar sum over the spin density: 38 s on 8 vCPUs (Intel Xeon).", "r²SCAN single point with force-theorem magnetic anisotropy, continued from the converged state (36 atoms, 45 k-points, 360-point k-mesh for the non-self-consistent bands, spin-polarised): 24 min on 8 vCPUs (Intel Xeon).", "Together these used 3.5 vCPU-hours."]}}